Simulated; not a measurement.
{"formula": "NaNiO2", "space_group": "C2/m", "property": "a calculation that gave no result", "of": {"calculation": "magnetocrystalline anisotropy", "settings": {"functional": "r2SCAN", "self-consistent": false}}, "method": {"name": "magnetocrystalline anisotropy, for the crystal as relaxed in r²SCAN+U (U = 2.4 eV on Ni)", "program": "dft"}, "notes": ["The remaining notes are on the crystal's structure and ground state.", "In our tests on oxides, the gap in r²SCAN with a U missed measured ones by 0.5 eV on average, and was about as often too wide as too narrow.", "r²SCAN+U can choose the wrong magnetic order, or give one to a crystal that really has none."], "structure": {"cell": {"a": 5.338, "b": 2.831, "c": 5.572, "beta": 110.92}, "sites": [["Na", "2a", 0, 0, 0], ["Ni", "2d", 0, 0.5, 0.5], ["O", "4i", 0.2136, 0, 0.6975]], "relaxed_in": "r²SCAN+U (U = 2.4 eV on Ni)", "starting_structure": "a measured one from the Crystallography Open Database"}, "ground_state": {"method": "r²SCAN+U", "program": "dft", "energy_above_hull_meV_per_atom": 0, "magnetic_order": "antiferromagnetic"}, "notes_on_the_results": {"notes": ["The anisotropy is not settled, since second variation couldn't be solved, and self-consistent runs alone aren't made for an order of so low a symmetry. The finest k-mesh has 192 points, with a smearing of 0.05 eV."]}, "run_times": {"this_calculation": ["r²SCAN single point with force-theorem magnetic anisotropy, stopped by an error (8 atoms, 192 k-points, spin-polarised): 13 s on 16 vCPUs (AMD EPYC).", "r²SCAN single point (8 atoms, 192 k-points, spin-polarised): 19 s on 4 vCPUs (AMD EPYC).", "pymatgen, Ewald sums of magnetic dipoles: 1 s on 4 vCPUs (Intel Xeon).", "Together these used 4.8 vCPU-minutes."]}}